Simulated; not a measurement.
{"formula": "Pb3ZrTi2O9", "space_group": "Cm", "property": "piezoelectric response", "method": {"name": "r²SCAN, from the Berry phases and stresses of strained cells, the Born charges and the vibrations at Γ, at 0 K", "program": "dft", "known_error": "In our tests of r²SCAN on three crystals like wurtzite, d₃₃ was 2 to 20% from the measured one, and a soft crystal's coefficients, or those whose electrons' and atoms' parts largely cancel, can be much further off."}, "notes": ["The coefficients are the independent ones of one domain, in Voigt's notation, with x along a and y in the plane of a and b. e is for a held strain, and d for a free crystal.", "The values leave out spin–orbit coupling.", "The remaining notes are on the crystal's structure and ground state.", "The gap in r²SCAN is typically 20 to 30% too narrow, by our tests."], "caution": "Some of these results are doubtful; see the notes after them.", "structure": {"cell": {"a": 10.276, "b": 5.604, "c": 7.035, "beta": 94.12}, "sites": [["Pb", "2a", 0, 0, 0], ["Pb", "2a", 0.3231, 0, 0.6337], ["Pb", "2a", 0.6577, 0, 0.3081], ["Zr", "2a", 0.6818, 0, 0.8039], ["Ti", "2a", 0.0066, 0, 0.4733], ["Ti", "2a", 0.3522, 0, 0.1323], ["O", "2a", 0.2168, 0, 0.275], ["O", "2a", 0.5385, 0, 0.9697], ["O", "2a", 0.8699, 0, 0.6121], ["O", "4b", 0.1232, 0.2377, 0.6052], ["O", "4b", 0.2997, 0.2449, 0.9496], ["O", "4b", 0.4615, 0.2527, 0.2828]], "relaxed_in": "r²SCAN", "starting_structure": "a calculated one from the Alexandria database"}, "values": {"largest_longitudinal_e_C_per_m2": 7.62, "largest_longitudinal_d_pC_per_N": null, "largest_shear_d_pC_per_N": null, "size_of_hydrostatic_d_pC_per_N": null, "largest_longitudinal_g_mV_m_per_N": 215, "largest_thickness_coupling_k2_percent": 49.1, "largest_shear_thickness_coupling_k2_percent": 63.5, "largest_clamped_film_e31f_C_per_m2": null, "largest_harvesting_figure_GPa": null, "e_C_per_m2": {"e11": -4.42, "e12": -1.74, "e13": -0.42, "e15": -1.18, "e24": 1.28, "e26": -5.1, "e31": -3.67, "e32": -1.44, "e33": 3.26, "e35": -6.25}, "d_pC_per_N": null, "elastic_constants_GPa": {"C11": 118, "C12": 66.2, "C13": 64.5, "C22": 250, "C23": 78.1, "C33": 232, "C44": 69.4, "C55": 24.0, "C66": 45.0, "C15": 29.5, "C25": -10.8, "C35": 37.5, "C46": 6.8}}, "ground_state": {"method": "r²SCAN", "program": "dft", "energy_above_hull_meV_per_atom": 20, "magnetic_order": "none"}, "notes_on_the_results": {"notes": ["The longitudinal e is largest in size along (x, y, z) = (0.82, 0.00, 0.57), at −7.62 C/m². Of that, −0.06 comes from the electrons with the atoms held, and −7.56 from the atoms' shifts, to which the vibration at 34 cm⁻¹ (81% Pb and 13% O, by kinetic energy) gives −4.67.", "A plate's most nearly longitudinal thickness vibration has a coupling k² of up to 49.1%, with the plate's normal along (x, y, z) = (−0.84, 0.00, 0.54). Along it, the static permittivity with the cell held is 31.1, and the stiffness against stretching is 68 GPa. A shear thickness vibration's k² is up to 63.5%, with the normal along (x, y, z) = (−0.02, 0.00, 1.00). Its motion is along (x, y, z) = (0.99, 0.00, −0.11), with an e of 6.47 C/m² in size and a stiffness at zero field of 17.6 GPa. The static permittivity along that normal is 155.", "A clamped film's transverse coefficient e₃₁,f is too unsure to count as a result, since a small error in the forces would change it by more than a quarter.", "The strain coefficients d are too unsure to count one by one, since together they would change by more than a quarter with C₁₁, C₂₂, … C₆₆ each 1 GPa stiffer and the vibrations stiffer by their likely error. Most of that change comes from the vibrations, the lowest of which is at 34 cm⁻¹. So stiffened, the largest longitudinal d would be 203 pC/N and the largest shear coefficient would be 363 pC/N. A plate's largest voltage coefficient g is less sensitive, and is 215 mV m/N in size, with the field along (x, y, z) = (−0.94, 0.00, 0.33). The hydrostatic coefficient is too unsure to count as a result, since a small error in the forces would change it by more than a quarter.", "Those oversensitive figures came out as follows: e₃₁,f 15.10 C/m², e₃₁,f²/ε 88.5 GPa, the largest longitudinal d 341.5 pC/N, the largest shear coefficient 643.9 pC/N and the hydrostatic coefficient 140.7 pC/N."]}, "run_times": {"this_property": ["r²SCAN DFPT Γ-point phonons, permittivity and Born charges with their ground state (15 atoms, 48 k-points, further k-points of its own for the field's response): 48 s on 16 vCPUs (AMD EPYC).", "r²SCAN DFPT Γ-point phonons with their ground state (15 atoms, 240 k-points): 1.9 min on 16 vCPUs (AMD EPYC).", "r²SCAN single point with Berry-phase polarisation, 9 runs (15 atoms, 100 k-points): 51 to 90 s each on 4 vCPUs (AMD EPYC), summing to 10 min.", "Together these used 84 vCPU-minutes."]}}